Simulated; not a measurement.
{"formula": "Bi6Cu3S10I", "space_group": "Pnma", "property": "relaxed structure and ground state", "method": {"name": "AM05", "program": "VASP 6.6.1", "in_general": "The crystal is relaxed with density functional theory in VASP, a plane-wave PAW code, using AM05, a GGA functional, with spin. DFT starts from a learned potential's guess (PET-MAD or PET-OMat) where that lies near the starting structure, and from the starting structure too where the guess goes far. A few collinear magnetic orders are tried wherever a moment survives, and the relaxation keeps the starting symmetry unless such an order lowers it. All this is at 0 K, for perfectly ordered crystals, without zero-point energy, spin–orbit coupling, a Hubbard U or long-range dispersion forces. VASP gives the energies, forces and stresses, and our own optimiser moves the atoms and the cell, with the stress corrected for the finite cutoff.", "caveats": ["Spin–orbit coupling, which is left out, may narrow or close this gap. In our tests on 266 insulators with bismuth, pooled over methods from PBE and r²SCAN to hybrids and G₀W₀, it took 0.45 eV off the gap in the median, and up to 1.7."]}, "values": {"volume_Å3_per_atom": 23.48, "density_g_per_cm3": 6.69, "band_gap_eV": 0.57, "least_direct_gap_eV": 0.57, "magnetic_order": "none"}, "structure": {"cell": {"a": 17.373, "b": 3.972, "c": 27.22}, "sites": [["Bi", "4c", 0.011, 0.25, 0.1481], ["Bi", "4c", 0.1359, 0.25, 0.7414], ["Bi", "4c", 0.2433, 0.25, 0.3459], ["Bi", "4c", 0.3385, 0.25, 0.0741], ["Bi", "4c", 0.4003, 0.25, 0.5067], ["Bi", "4c", 0.4537, 0.25, 0.9373], ["Cu", "4c", 0.0551, 0.25, 0.3121], ["Cu", "4c", 0.3181, 0.25, 0.6135], ["Cu", "4c", 0.3401, 0.25, 0.7515], ["S", "4c", 0.0311, 0.25, 0.9463], ["S", "4c", 0.0832, 0.25, 0.5123], ["S", "4c", 0.1348, 0.25, 0.0784], ["S", "4c", 0.1453, 0.25, 0.8378], ["S", "4c", 0.1952, 0.25, 0.6354], ["S", "4c", 0.2381, 0.25, 0.2499], ["S", "4c", 0.3789, 0.25, 0.8315], ["S", "4c", 0.3996, 0.25, 0.6791], ["S", "4c", 0.4719, 0.25, 0.2513], ["S", "4c", 0.4783, 0.25, 0.1159], ["I", "4c", 0.2511, 0.25, 0.9544]], "relaxed_in": "AM05", "starting_structure": "a measured one from the Crystallography Open Database", "before_relaxation": {"space_group": "Pnma", "cell": {"a": 17.476, "b": 4.008, "c": 27.391}, "sites": [["Bi", "4c", 0.0088, 0.25, 0.1457], ["Bi", "4c", 0.136, 0.25, 0.7421], ["Bi", "4c", 0.2433, 0.25, 0.345], ["Bi", "4c", 0.336, 0.25, 0.0738], ["Bi", "4c", 0.3998, 0.25, 0.5067], ["Bi", "4c", 0.4566, 0.25, 0.9375], ["Cu", "4c", 0.0509, 0.25, 0.3115], ["Cu", "4c", 0.3174, 0.25, 0.6191], ["Cu", "4c", 0.3503, 0.25, 0.7523], ["S", "4c", 0.0297, 0.25, 0.9464], ["S", "4c", 0.0836, 0.25, 0.5116], ["S", "4c", 0.1372, 0.25, 0.0764], ["S", "4c", 0.1425, 0.25, 0.8371], ["S", "4c", 0.1929, 0.25, 0.635], ["S", "4c", 0.24, 0.25, 0.2498], ["S", "4c", 0.3757, 0.25, 0.834], ["S", "4c", 0.4068, 0.25, 0.679], ["S", "4c", 0.4705, 0.25, 0.2522], ["S", "4c", 0.4746, 0.25, 0.1147], ["I", "4c", 0.2506, 0.25, 0.9546]]}}, "measured": ["Measured at an unlisted temperature: a = 17.476 Å, b = 4.008 Å and c = 27.391 Å (Liang et al., Journal of Solid State Chemistry, 2015; COD 1561613). The relaxed volume is 2.1% smaller. In the measured cell, the relaxed fractional coordinates put every atom within 0.18 Å of its measured place."], "notes_on_the_results": {"notes": ["Relaxed Bi₆Cu₃S₁₀I: space group Pnma, 80 atoms in the primitive cell, 23.48 Å³ per atom, 6.69 g/cm³", "Neighbours: Bi1 has 8 S (4 at 2.66 to 2.87 and 4 at 3.33 to 3.39 Å). Bi2 has 6 S at 2.63 to 3.06 Å [BiS₆ octahedron, uneven bonds, angles 80 to 109°]. Bi3 has 5 S (1 at 2.62, 2 at 2.78 and 2 at 2.93 Å), 3 Cu (1 at 3.40 and 2 at 3.56 Å) and 2 I at 3.56 Å. Bi4 has 5 S (2 at 2.66, 1 at 2.68 and 2 at 2.94 Å), 2 Cu at 3.53 Å and 1 I at 3.59 Å [1 more S at 3.54 Å]. Bi5 has 5 S (1 at 2.61, 2 at 2.84 and 2 at 2.85 Å), 1 Cu at 3.24 Å and 2 I at 3.59 Å. Bi6 has 6 S at 2.64 to 3.16 Å and 1 I at 3.55 Å. Cu1 and Cu3 have 4 S at 2.23 to 2.41 Å [CuS₄, with angles of 95 to 135°]. Cu2 has 4 S (1 at 2.22, 1 at 2.28 and 2 at 2.35 Å) and 1 Bi at 3.24 Å [CuS₄, with angles of 96, 113, 115 and 116°]. S1 and S4 have 5 Bi (3 at 2.61 to 2.84 and 2 at 3.33 to 3.39 Å). S2 has 5 Bi (1 at 2.64, 2 at 2.92 and 2 at 2.94 Å). S3 has 2 Cu at 2.35 Å (115° apart) and 3 Bi (2 at 2.85 and 1 at 2.87 Å). S5 has 1 Cu at 2.22 Å and 3 Bi (2 at 2.66 and 1 at 3.06 Å). S6 has 2 Cu at 2.41 Å and 3 Bi (1 at 2.62 and 2 at 2.96 Å). S7 has 3 Cu (1 at 2.28 and 2 at 2.35 Å) and 3 Bi (2 at 2.93 and 1 at 3.16 Å). S8 has 2 Cu at 2.23 and 2.28 Å (114° apart) and 2 Bi at 2.66 Å. S9 and S10 have 1 Cu at 2.25 to 2.37 Å and 3 Bi at 2.68 to 2.82 Å. I has 6 Bi (1 at 3.55, 2 at 3.56 and 3 at 3.59 Å). The shortest Cu–Cu distance is 3.16 Å and Bi–Bi 3.97 Å.", "Elemental S couldn't be calculated in AM05, so there is no formation energy.", "Magnetism: no moments survive from a start with parallel spins.", "Band gap (AM05): 0.57 eV, direct, at Γ. Spin–orbit coupling, which is left out, may narrow or close this gap. In our tests on 266 insulators with bismuth, pooled over methods from PBE and r²SCAN to hybrids and G₀W₀, it took 0.45 eV off the gap in the median, and up to 1.7."]}, "run_times": {"this_calculation": ["The learned potential PET-MAD, first guess at the structure, which DFT may not use (80 atoms): 14 s on 4 vCPUs (AMD EPYC).", "VASP, AM05 single point, 2 runs (80 atoms): 27 min (5 k-points, spin-polarised, light settings) and 56 min (32 k-points) on 32 vCPUs (AMD EPYC).", "The learned potential PET-OMat, finite-difference Hessian to precondition DFT's relaxation, 2 runs (80 atoms): 18 to 26 s each on 4 vCPUs.", "VASP, AM05 relaxation, 2 runs (80 atoms): 1.9 h (12 k-points, 3 steps) and 3.6 h (8 k-points, 10 steps) on 32 vCPUs (AMD EPYC).", "VASP, AM05 single point with band energies (80 atoms, 12 k-points, bands at 40 k-points): 2.5 h on 32 vCPUs (AMD EPYC).", "Together these used 298 vCPU-hours."]}}